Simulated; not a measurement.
{"property": "core-level binding energies and their shifts (XPS)", "surface": "Ru(0001), with a quarter layer of O in hcp hollows (2×2)", "species": "COS (carbonyl sulfide), adsorbed whole. Its C is bonded to 3 Ru of the surface; its S is bonded to 2 Ru of the surface; its O is bonded to 1 Ru of the surface.", "structure_from": "r²SCAN+rVV10 in our DFT code relaxed it, after a search with a learned potential. It's the lowest structure found in which the adsorbate stays whole, but the search also met a lower product of a reaction. In that functional it lies at -1.88 eV from the clean slab and the free adsorbate.", "series": ["Core levels after adsorption of COS on the metals, nitrides and oxides that meet in selective deposition, changing the surface", "Core levels after adsorption of COS on Ru(0001), changing how the surface is ended"], "slab": "The slab was cut from the bulk crystal, with 4 atomic layers. The lowest 2 are held at the bulk's places. Here its cell has 64 Ru, 5 O, C and S in all, on 1.01 nm², which makes 0.99 of the added species per nm².", "definition": "A binding energy is the energy that takes one electron out of that atom's core shell, with the other electrons relaxed and the nuclei held, as in the main line of an X-ray photoelectron spectrum (XPS). It counts from the Fermi level. For a shift from a gas, the clean face's work function is added. A shift is this line less the other, so that a positive one is a higher binding energy. Its initial-state part is the change in the depth of the shell's Kohn–Sham level without a hole, and its final-state part is the rest, which is negative where the hole is better screened. Satellites, multiplets and vibrations are left out.", "method": "Plane-wave PAW DFT in VASP 6.6.1, in r²SCAN, RPBE and PBEsol, all on that one structure, with a cutoff of 450 eV, real-space projectors, Gaussian smearing of 0.15 eV, a shifted 3×3 mesh, and the Coulomb kernel cut off across the vacuum. The PAW files are Ru, O, C and S_GW. Each energy is the difference of two self-consistent total energies, with and without the hole (ΔSCF). The hole is spherical and has no spin, and the rest of the core is frozen. The runs have no spin. The electron goes to the Fermi level. Our own classical correction, for a charge and its mirror image with the calculated dipole, takes out the repulsion of the hole's periodic images. Charges are Bader's, from critic2, and count the hole's own. They're only a rough guide to a shift, since a hole makes its atom's basin swell, and the border between two atoms of one element moves easily. So a species' gain of Bader electrons overstates what the hole draws from the slab, most of all where its atom is bonded to the surface. A bond here is a distance within about 0.4 Å of the sum of two covalent radii.", "scale": "The calculation gives only differences, so each functional is made to match one measured line of each element, which no shift depends on: S 2p3/2 at 170.2 eV in H2S gas (as given by Jolly, 1980); O 1s at 539.9 eV in H2O gas (as given by Ozaki et al., 2016); C 1s at 290.84 eV in CH4 gas (as given by Wang and Chong, 2025); Ru 3d5/2 at 280 eV from the Fermi level in ruthenium (as given by the X-Ray Data Booklet).", "known_errors": "Our lab check was on faces of metals, clean and with atoms or small molecules. r²SCAN missed 19 measured shifts of the substrate's own top atoms by 0.07 eV on average, or 20% of their mean size (RPBE by 0.06 eV and PBEsol by 0.06 eV), and by 0.1 at most, and had the right sign in 15 of the 15 of 0.2 eV or more. It missed 34 binding energies by 0.20 eV on average, or 0.05% (RPBE by 0.26 eV and PBEsol by 0.27 eV), and by 0.7 at most. In a change of those from one species or surface to another it missed by 0.29 eV, or 23% of the changes' mean size. That met our own marks. It had no case like this one, with such a species on this sort of substrate, so these values' errors may be larger. On the molecules by which we chose the PAW files, r²SCAN's shifts differed on average from those of all-electron PySCF, whose whole core relaxes, by 0.29 eV for S (6%; 6 molecules; 0.05 eV in the final-state part alone), 0.03 eV for O (2%; 8 molecules; 0.05 eV in the final-state part alone), 0.05 eV for C (1%; 10 molecules; 0.03 eV in the final-state part alone) and 0.34 eV for Ru (5%; 3 molecules; 0.07 eV in the final-state part alone). In tests on Al, Cu or Ru, a line moved by 0.02 eV on average and 0.07 at most with the holes twice as far apart, at the same coverage (6 holes, in PBEsol); by 0.01 eV on average and 0.02 at most with a finer k-mesh (6 holes, in PBEsol); by 0.04 eV on average and 0.14 at most with a cutoff of 600 eV and exact projectors (6 holes, in r²SCAN). At the top of a tall species the holes' distance moved one by 0.11 eV. No thicker slab of a metal was tested. No shift of a surface species from a free molecule was checked against measurements, and such a one also has the error of the face's vacuum level. The lines are for this coverage, and include the field of the species in the other cells. In three PBEsol tests outside metals, a quarter of the coverage moved a line by 0.14 to 0.37 eV, or 14 to 27% of the species' change to the vacuum level. A line also depends on its structure: bonds 0.02 Å shorter moved one molecule's Hf 4f by 0.22 eV.", "doubts_on_the_structure": ["It counts as whole, but has 1 S–C bond stretched by over 18%, and so has gone part of the way to a reaction."], "substrate": {"about": "Its own lines are of a hole in a supercell of 96 atoms of the bulk crystal, at the slab's calculated lattice. The scales' crystals have lattices of their own, so even a pure metal's line can differ a little from the one that sets its scale.", "binding_energy_eV": {"Ru 3d5/2": {"r²SCAN": 279.99, "RPBE": 280.0, "PBEsol": 279.99}}, "clean_face's_work_function_eV": {"r²SCAN": 5.21, "RPBE": 5.02, "PBEsol": 5.3}, "work_function_with_the_species_in_r²SCAN_eV": 5.39}, "lines": [{"line": "S 2p3/2", "atom": "S1", "which_is": "S in COS, bonded to C, and to 2 Ru of the surface", "atoms_like_it_with_itself": 1, "bond_lengths_ang": {"C": [1.84], "surface Ru": [2.36, 2.37]}, "height_over_the_clean_face's_outermost_heavy_atom_ang": 0.9, "binding_energy_eV": {"r²SCAN": 161.99, "RPBE": 162.09, "PBEsol": 162.19}, "shifts": [{"from": "free COS's S bonded to C", "eV": {"r²SCAN": -3.49, "RPBE": -3.47, "PBEsol": -3.21}, "initial-state_part_in_r²SCAN_eV": 0.78, "final-state_part_in_r²SCAN_eV": -4.27}], "in_r²SCAN": {"bader_charge_without_and_with_the_hole_e": [-0.12, -0.2], "species'_gain_of_bader_electrons_with_the_hole": 0.95, "correction_for_the_hole's_images_already_included_eV": 0.0}}, {"line": "O 1s", "atom": "O2", "which_is": "O in COS, bonded to C, and to Ru of the surface", "atoms_like_it_with_itself": 1, "bond_lengths_ang": {"C": [1.25], "surface Ru": [2.26]}, "height_over_the_clean_face's_outermost_heavy_atom_ang": 0.9, "binding_energy_eV": {"r²SCAN": 530.51, "RPBE": 530.55, "PBEsol": 530.69}, "shifts": [{"from": "free COS's O bonded to C", "eV": {"r²SCAN": -4.71, "RPBE": -4.7, "PBEsol": -4.42}, "initial-state_part_in_r²SCAN_eV": -0.83, "final-state_part_in_r²SCAN_eV": -3.88}], "in_r²SCAN": {"bader_charge_without_and_with_the_hole_e": [-1.1, -0.73], "species'_gain_of_bader_electrons_with_the_hole": 0.81, "correction_for_the_hole's_images_already_included_eV": -0.01}}, {"line": "C 1s", "atom": "C3", "which_is": "C in COS, bonded to O and S, and to 3 Ru of the surface", "atoms_like_it_with_itself": 1, "bond_lengths_ang": {"O": [1.25], "S": [1.84], "surface Ru": [2.02, 2.18, 2.45]}, "height_over_the_clean_face's_outermost_heavy_atom_ang": 0.4, "binding_energy_eV": {"r²SCAN": 285.53, "RPBE": 285.51, "PBEsol": 285.69}, "shifts": [{"from": "free COS's C bonded to O and S", "eV": {"r²SCAN": -4.66, "RPBE": -4.5, "PBEsol": -4.24}, "initial-state_part_in_r²SCAN_eV": -0.32, "final-state_part_in_r²SCAN_eV": -4.34}], "in_r²SCAN": {"bader_charge_without_and_with_the_hole_e": [0.6, -0.19], "species'_gain_of_bader_electrons_with_the_hole": 1.07, "correction_for_the_hole's_images_already_included_eV": 0.0}}, {"line": "Ru 3d5/2", "atom": "Ru4", "which_is": "surface Ru bonded to O and 9 Ru, and to C and S of the species", "atoms_like_it_with_itself": 1, "bond_lengths_ang": {"O": [2.06], "Ru": "2.60 to 2.85", "species C": [2.18], "species S": [2.36]}, "height_over_the_clean_face's_outermost_heavy_atom_ang": -1.1, "binding_energy_eV": {"r²SCAN": 280.2, "RPBE": 280.2, "PBEsol": 280.19}, "shifts": [{"from": "the substrate's own line", "eV": {"r²SCAN": 0.2, "RPBE": 0.2, "PBEsol": 0.2}, "initial-state_part_in_r²SCAN_eV": 0.18, "final-state_part_in_r²SCAN_eV": 0.02}], "in_r²SCAN": {"bader_charge_without_and_with_the_hole_e": [0.33, 0.0], "correction_for_the_hole's_images_already_included_eV": 0.0}}, {"line": "Ru 3d5/2", "atom": "Ru5", "which_is": "surface Ru bonded to 9 Ru, and to O and C of the species", "atoms_like_it_with_itself": 1, "bond_lengths_ang": {"Ru": "2.57 to 2.76", "species O": [2.26], "species C": [2.45]}, "height_over_the_clean_face's_outermost_heavy_atom_ang": -1.2, "binding_energy_eV": {"r²SCAN": 279.64, "RPBE": 279.66, "PBEsol": 279.69}, "shifts": [{"from": "the substrate's own line", "eV": {"r²SCAN": -0.36, "RPBE": -0.33, "PBEsol": -0.3}, "initial-state_part_in_r²SCAN_eV": -0.28, "final-state_part_in_r²SCAN_eV": -0.08}], "in_r²SCAN": {"bader_charge_without_and_with_the_hole_e": [0.19, -0.11], "correction_for_the_hole's_images_already_included_eV": 0.0}}, {"line": "Ru 3d5/2", "atom": "Ru6", "which_is": "surface Ru bonded to O and 9 Ru, and to S of the species", "atoms_like_it_with_itself": 1, "bond_lengths_ang": {"O": [2.03], "Ru": "2.60 to 2.83", "species S": [2.37]}, "height_over_the_clean_face's_outermost_heavy_atom_ang": -1.1, "binding_energy_eV": {"r²SCAN": 280.16, "RPBE": 280.15, "PBEsol": 280.15}, "shifts": [{"from": "the substrate's own line", "eV": {"r²SCAN": 0.16, "RPBE": 0.16, "PBEsol": 0.16}, "initial-state_part_in_r²SCAN_eV": 0.17, "final-state_part_in_r²SCAN_eV": -0.01}], "in_r²SCAN": {"bader_charge_without_and_with_the_hole_e": [0.29, -0.02], "correction_for_the_hole's_images_already_included_eV": 0.0}}, {"line": "Ru 3d5/2", "atom": "Ru7", "which_is": "surface Ru bonded to O and 9 Ru, and to C of the species", "atoms_like_it_with_itself": 1, "bond_lengths_ang": {"O": [2.04], "Ru": "2.62 to 2.81", "species C": [2.02]}, "height_over_the_clean_face's_outermost_heavy_atom_ang": -1.1, "binding_energy_eV": {"r²SCAN": 280.06, "RPBE": 280.06, "PBEsol": 280.05}, "shifts": [{"from": "the substrate's own line", "eV": {"r²SCAN": 0.07, "RPBE": 0.07, "PBEsol": 0.06}, "initial-state_part_in_r²SCAN_eV": 0.09, "final-state_part_in_r²SCAN_eV": -0.02}], "in_r²SCAN": {"bader_charge_without_and_with_the_hole_e": [0.34, -0.01], "correction_for_the_hole's_images_already_included_eV": 0.0}}], "agreement_of_the_functionals": {"shifts_whose_sign_they_agree_on": 6, "shifts_whose_sign_they_disagree_on": 0, "other_shifts_within_0.1_eV_of_zero_in_one_or_more": 1, "their_mean_span": "0.15 eV, or 8% of the shifts' mean size"}, "clean_face's_top_atoms'_binding_energies_in_r²SCAN_eV": ["O bonded to 3 Ru, 0.0 Å deep: 530.12", "Ru bonded to O and 9 Ru, 1.1 Å deep: 280.10", "Ru bonded to 9 Ru, 1.2 Å deep: 279.49", "Ru bonded to 12 Ru, 3.2 Å deep: 280.20"], "structure": {"about": "In Å, with z along the outward normal. The atoms with lines are numbered, and the rest of the species and the slab's nearest atoms follow.", "cell_ang": [[10.788, 0.0, 0.0], [-5.394, 9.343, 0.0], [0.0, 0.0, 19.0]], "atoms": ["S1 0.00 0.00 0.00", "O2 0.74 2.70 0.05", "C3 0.81 1.58 -0.50", "Ru4 -0.68 1.06 -2.00", "Ru5 0.69 3.45 -2.08", "Ru6 0.69 -1.16 -1.95", "Ru7 2.04 1.10 -2.02", "O 0.72 -2.89 -0.89", "O 3.50 1.95 -0.88", "O -2.13 2.00 -0.90", "Ru 2.06 4.23 -4.12", "Ru -0.66 4.24 -4.12", "Ru -0.61 -0.44 -4.12", "Ru 0.70 1.86 -4.14", "Ru 2.02 -0.44 -4.14", "Ru -2.02 -1.23 -2.12", "Ru 3.40 -1.22 -2.13", "Ru 3.40 1.89 -4.20", "Ru -2.01 1.90 -4.19", "Ru 2.12 5.74 -2.04", "Ru -0.73 5.75 -2.04", "Ru -2.02 3.57 -2.06", "Ru 3.41 3.55 -2.04", "Ru 0.70 -2.79 -4.18", "Ru 4.81 1.07 -2.05", "Ru -3.44 1.08 -2.05", "Ru 2.12 -3.60 -2.05", "Ru -0.73 -3.60 -2.04", "O 0.70 6.57 -0.91"]}, "run_times": ["the ground state of a slab in VASP, in PBEsol and then RPBE and then r²SCAN (71 atoms): 1,103 s on 16 vCPUs (AMD EPYC).", "a core hole of a slab in VASP, in PBEsol and then RPBE and then r²SCAN, 7 runs (71 atoms): 929 to 1,581 s each on 16 vCPUs (AMD EPYC, Intel Xeon)."]}